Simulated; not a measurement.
{"material": "amorphous In₅₇Zn₄₃ oxide", "nominal_atomic_percent": {"In": 24.95, "O": 56.24, "Zn": 18.82}, "how_its_cells_were_made": "The learned potential PET-MAD-S 1.6 cooled 6 melts of about 99 atoms (starting temperature 2900 to 3500 K) at 64 to 230 K/ps, with its pressure corrected to DFT's, to 45% of their starting temperature, and then to 300 K in a few ps. VASP, in r²SCAN+rVV10 without spin, then relaxed each glass's atoms and volume at 0 K. Springs kept the hot anions from pairing. So fast a quench leaves more disorder than a real glass has, and the composition may really crystallise or unmix.", "cell": "Number 6 of 6. One cell's values scatter about the glass's.", "atoms_in_the_cell": {"In": 24, "O": 55, "Zn": 19}, "structure": {"method": "A learned potential's quench, last relaxed in r²SCAN+rVV10 by our DFT code.", "cubic_cell_side_angstrom": 10.847, "positions_angstrom": {"In": [[7.01, 3.04, 4.42], [2.95, 10.46, 6.27], [1.19, 0.86, 3.65], [0.37, 9.25, 1.11], [2.67, 0.68, 0.59], [5.68, 9.76, 0.63], [10.55, 6.42, 10.1], [2.6, 8.83, 9.57], [4.04, 2.23, 3.63], [3.17, 5.67, 4.18], [7.58, 2.06, 10.05], [9.21, 3.99, 1.16], [3.74, 6.56, 0.59], [7.3, 6.26, 10.55], [10.75, 9.65, 7.25], [8.47, 9.73, 9.59], [4.79, 2.97, 6.67], [5.46, 7.67, 8.32], [2.55, 5.96, 7.69], [8.05, 8.79, 5.23], [5.16, 0.54, 8.7], [9.08, 6.78, 7.38], [2.11, 3.78, 0.88], [9.91, 3.7, 4.54]], "O": [[8.69, 2.93, 8.38], [0.88, 2.82, 4.23], [7.25, 0.35, 8.62], [1.21, 7.49, 0.21], [10.51, 5.5, 3.53], [3.48, 6.89, 9.37], [0.95, 10.34, 5.38], [6.47, 4.26, 6.16], [1.33, 10.36, 10.32], [2.61, 5.58, 2.17], [9.98, 0.26, 8.64], [0.77, 2.72, 7.26], [8.98, 10.36, 6.29], [1.89, 9.06, 7.58], [5.56, 3.37, 2.93], [3.42, 4.04, 7.96], [5.6, 1.66, 5.14], [10.11, 0.48, 2.98], [5.8, 2.68, 8.66], [5.3, 9.34, 2.71], [7.19, 0.41, 0.56], [2.6, 2.17, 2.09], [0.62, 5.63, 8.4], [6.78, 8.36, 10.06], [3.74, 8.66, 0.67], [3.54, 3.71, 5.04], [7.27, 3.96, 0.2], [10.82, 8.02, 2.78], [2.62, 7.93, 4.1], [4.48, 9.45, 8.74], [4.86, 9.65, 5.89], [3.21, 0.49, 4.31], [10.12, 7.94, 5.8], [8.79, 5.63, 9.1], [4.02, 4.41, 0.23], [6.1, 5.65, 8.88], [8.68, 2.22, 5.48], [9.78, 8.25, 8.71], [7.69, 7.25, 3.88], [4.56, 0.59, 10.74], [9.31, 9.59, 0.61], [5.04, 6.53, 4.19], [4.32, 6.74, 6.76], [0.31, 4.76, 0.7], [1.71, 2.26, 10.26], [9.59, 5.02, 6.25], [9.48, 2.03, 0.32], [9.0, 6.24, 0.94], [5.78, 6.35, 1.24], [8.48, 3.58, 3.04], [1.77, 5.57, 5.73], [3.56, 1.26, 7.47], [1.88, 10.28, 2.17], [7.51, 10.35, 3.93], [7.16, 7.51, 6.77]], "Zn": [[1.74, 3.49, 5.83], [6.1, 6.1, 5.76], [2.25, 2.49, 8.43], [9.04, 0.54, 4.55], [0.79, 6.3, 2.08], [8.8, 0.4, 1.6], [6.1, 7.49, 2.84], [7.35, 4.28, 7.99], [4.19, 8.02, 5.29], [0.01, 1.26, 9.97], [0.8, 8.69, 4.38], [4.8, 4.25, 9.35], [10.32, 4.0, 7.87], [9.17, 6.87, 2.8], [8.69, 1.23, 7.33], [5.69, 10.59, 4.42], [3.36, 9.1, 2.68], [5.72, 4.29, 1.35], [0.05, 6.24, 5.27]]}}, "density": {"method": "The volume that VASP's r²SCAN+rVV10 gave after the learned potential's quench.", "known_error": "It was 4% from the measured density (root mean square) in 45 oxide glasses and dense films.", "g_per_cm3": 6.35}, "thermal_conductivity": {"method": "Calculated by the harmonic theory of Allen and Feldman, in r²SCAN+rVV10 without spin, by our plane-wave PAW DFT code. That relaxed the cell's atoms again at its volume, to 0.003 eV/Å, and found its force constants by perturbation theory, at 500 eV and Γ. They were interpolated to 4×4×4 wavevectors, with the long-ranged forces of the Born charges. A mode's diffusivity sums its couplings to the others by the heat flux, and we gave that sum's delta function a Gaussian's standard deviation of 1 meV, which is four spacings of the lower half of the modes. The modes have Bose–Einstein statistics, and the structure is frozen at every temperature. Anharmonicity, the long free paths of sound waves, any electrons' heat and a film's interfaces are left out.", "known_error": "It usually reads low, and it failed its check on films. For about 55 bulk oxide glasses at room temperature, it gave a median 0.8 of the measured value, and 0.65 to 1.1 for eight in ten. About a quarter of those were measured as diffusivities, which we multiplied by our own heat capacities. For 19 oxide and nitride films the median was 0.8 too, but that range was 0.5 to 1.6, and it predicted the changes between one laboratory's films no better than assuming none. In–Zn and In–Ga–Zn oxides read 0.45 to 0.75, and no oxide of Hf or Zr could be checked. Other temperatures are nearly unchecked, and the cold values can be much lower still, as Si₃N₄'s was at 100 K.", "at_300_k_w_per_m_k": 0.802, "along_x_y_and_z_at_300_k_w_per_m_k": [0.846, 0.757, 0.803], "by_temperature_w_per_m_k": {"100 K": 0.473, "150 K": 0.608, "200 K": 0.699, "250 K": 0.761, "300 K": 0.802, "400 K": 0.851, "500 K": 0.878, "600 K": 0.893}}, "dielectric_response": {"method": "Perturbation theory in r²SCAN+rVV10 by our DFT code, on a shifted 2×2×2 mesh, with the ions' part from the harmonic modes at Γ. One soft mode can dominate that part in a cell.", "known_error": "These weren't themselves checked against measurements. In 356 oxide cells both constants were a median 2% above those of a method in VASP, whose static constant erred by about 25% against measured oxides. That one was 1.6 to 1.8 times too high for five of nine films with much La or Zr, and only 0.4 to 0.6 of the four highest measured constants, those of Nb₂O₅, SrTa₂O₆, LaLuO₃ and a bismuth borate.", "electronic_dielectric_constant": 4.51, "static_dielectric_constant": 14.6, "mean_born_charges_e": {"In": 3.19, "O": -2.12, "Zn": 2.11}}, "notes_on_the_results": {"remarks": ["1 of the 6 melts showed Bragg peaks at first, and ended amorphous only when cooled again, faster."]}, "run_times": ["r²SCAN+rVV10 relaxation, perturbation theory with a field and Allen–Feldman sums in our DFT code (98 atoms): 517 s on 16 vCPUs (AMD EPYC)."]}